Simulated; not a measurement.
{"formula": "NaAg2", "space_group": "Fd-3m", "property": "phonon-limited electrical resistivity", "method": {"name": "Harmonic phonons and their coupling to the electrons by linear response in r²SCAN, without spin–orbit coupling, and then the Boltzmann equation, whose result our own script scales to the converged plasma energy", "program": "dft", "known_error": "In our tests it gave 0.35 to 1.6 times the measured resistivities of 37 compounds, and typically 0.85 times."}, "notes": ["The mesh of phonons stands for a supercell 11 Å wide. The electrons' smearing of 0.4 eV, with which the phonons were calculated, can hide a weak charge-density wave. For the sums over the Fermi surface, the phonons and their coupling were interpolated onto a much denser mesh.", "The wire is a square one along an edge of the cubic cell, whose walls scatter every electron diffusely. Wires in other directions may differ: in our two tests on cubic metals, they gave up to 7% more in NiAl, and about twice as much in ReO₃.", "The mean free path isn't scaled to the converged plasma energy, and its convergence with the mesh for the Fermi surface wasn't checked. With an eighth of the points on the mesh for the Fermi surface, the resistivity comes out within 1%, and the wire's differs by under 1%. The full mesh's density of states is within 3% of the converged one. The phonons' own mesh wasn't refined.", "In our tests on 20 superconductors, λ in r²SCAN was typically 1.5 times the value inferred from experiment."], "caution": "The crystal's structure or ground state is in some doubt; see the notes after the results.", "structure": {"origin_choice": 2, "cell": {"a": 7.916}, "sites": [["Na", "8a", 0.125, 0.125, 0.125], ["Ag", "16d", 0.5, 0.5, 0.5]], "relaxed_in": "r²SCAN", "starting_structure": "a measured one from the Crystallography Open Database"}, "values": {"resistivity_300K_microohm_cm": 6.0, "resistivity_rise_300K_percent_per_K": 0.34, "resistivity_77K_microohm_cm": 1.3, "resistivity_of_8nm_wire_along_best_of_three_axes_300K_microohm_cm": 26, "current_weighted_mean_free_path_300K_nm": 24, "drude_lifetime_300K_fs": 22, "electronic_thermal_conductivity_by_wiedemann_franz_300K_W_per_m_K": 120, "plasma_energy_eV": 6.1, "root_mean_square_fermi_speed_1e6_m_per_s": 1.04, "states_of_both_spins_at_fermi_level_per_eV_per_atom": 0.27, "electron_phonon_coupling_lambda": 0.21, "transport_electron_phonon_coupling": 0.19, "phonon_energy_below_which_half_of_the_transport_coupling_lies_meV": 9.2, "phonon_energy_below_which_half_of_the_resistivity_at_77K_lies_meV": 8.7}, "ground_state": {"method": "r²SCAN", "program": "dft", "energy_above_hull_meV_per_atom": 0, "magnetic_order": "none"}, "notes_on_the_results": {"notes": ["In μΩ cm, the resistivity is 1207 times the transport coupling, λ_tr, over the square of the plasma energy in eV, times 0.98 for how fully 300 K excites the phonons, and times 1.00 for the rest: the current favours the states that scatter least, and the bands change within kT of the Fermi level. The rise with temperature and the value at 77 K are by Ziman's formula, which at 77 K lay 10 to 80% above the full Boltzmann equation in our tests.", "The remaining notes are on the crystal's structure and ground state.", "Learned potentials relaxed some other structures of this formula and put them higher, and DFT didn't calculate them, so one may still be lower."]}, "run_times": {"this_property": ["r²SCAN single point, 2 runs (6 atoms): 4 s (4×4×4 k-mesh) and 9 s (9×9×9 k-mesh) on 4 vCPUs (AMD EPYC).", "r²SCAN relaxation (6 atoms, 7×7×7 k-mesh, 2 steps): 9 s on 4 vCPUs (AMD EPYC).", "r²SCAN DFPT electron–phonon coupling with its ground state, Boltzmann resistivity and Eliashberg equations (6 atoms, 6×6×6 k-mesh, 2×2×2 q-mesh, 16×16×16 fine k- and q-mesh): 4.2 min on 16 vCPUs (AMD EPYC).", "Together these used 68 vCPU-minutes."]}}